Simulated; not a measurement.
{"formula": "Cd", "space_group": "P6_3/mmc", "property": "surface energy and work function", "of": {"face": "(1 0 -1 1)", "termination": "Cd, with Cd at 0.39 Å beneath it as cut"}, "method": {"name": "r²SCAN on a slab", "program": "dft", "known_error": "In our r²SCAN tests, work functions were 0.2 eV too low on average and up to 0.7 (37 faces of 16 crystals), and five elements' mean surface energies within 21% of measurement; compounds' are untested."}, "notes": ["The surface stress is rough: in our test on one face of a metal, it went from 0.8 to 1.9 N/m with the mesh and the thickness.", "The cut breaks 37.1 Cd–Cd (2.96 to 3.38 Å) bonds per nm², for the two new faces together.", "The slab is bare and stoichiometric. A learned potential (PET-OMat) chose its cut and starting positions, from which r²SCAN relaxed it, with its middle held. A reconstruction may have been missed, and no other thickness was tried."], "values": {"surface_energy_J_per_m2": 0.66, "work_function_eV": 4.16, "tensile_surface_stress_averaged_over_directions_N_per_m": 1.6, "outer_atoms_move_out_from_slab_middle_A": {"Cd": 0.1}}, "measured": ["The measured work function is 4.08 eV, from the contact potential against barium, on a film (Anderson, Physical Review, 1955).", "A measured value depends on the face, and on how clean and flat the surface was.", "Measured on Cd (phase not stated): mean surface energy 0.67 J/m² (573 K).", "Measured on Cd (P63/mmc): work function 3.9 eV.", "Measured on Cd (P63/mmc): work function 4.12 eV.", "Measured on Cd (P63/mmc): work function 4.1 eV (average value)."], "structure": {"cell": {"a": 2.956, "c": 5.846}, "sites": [["Cd", "2c", "1/3", "2/3", 0.25]], "relaxed_in": "r²SCAN", "starting_structure": "a measured one from the Crystallography Open Database", "slab": {"atoms": 14, "thickness_A": 16.4, "surface_cell": {"a": 2.96, "b": 6.55, "gamma": 77.0}}}, "ground_state": {"method": "r²SCAN", "program": "dft", "energy_above_hull_meV_per_atom": 0, "magnetic_order": "none"}, "notes_on_the_results": {"notes": ["Another cut of this face gives 0.55 J/m²."]}, "run_times": {"this_property": ["The learned potential PET-OMat, first guess at the structure, which DFT may not use (2 atoms): 10 s on 4 vCPUs (AMD EPYC).", "The learned potential PET-OMat, screening and relaxations of candidate slabs, 3 runs (at most 112 atoms): from 18 s (1 face) to 2.2 min (12 faces) on 16 vCPUs, summing to 2.9 min.", "r²SCAN relaxation in a fixed cell (6 atoms, 169 k-points, cell with vacuum, 7 steps): 16 s on 4 vCPUs (Intel Xeon).", "r²SCAN relaxation in a fixed cell, 3 runs (cell with vacuum): from 17 s (12 atoms, 91 k-points, 5 steps) to 64 s (14 atoms, 78 k-points, 11 steps) on 16 vCPUs, summing to 1.9 min.", "r²SCAN single point, 4 runs: from 7 s (2 atoms, 4,332 k-points) to 33 s (2 atoms, 4,788 k-points) on 4 vCPUs (Intel Xeon), summing to 78 s.", "r²SCAN single point, 3 runs (cell with vacuum): from 10 s (12 atoms, 190 k-points) to 76 s (14 atoms, 171 k-points) on 16 vCPUs, summing to 2.3 min.", "Together these used 2.0 vCPU-hours.", "These runs were for 4 cuts of its faces together."]}}